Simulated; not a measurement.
{"material": "amorphous Si₅₁Sr₃₀Zr₁₉ oxynitride with 19% N", "nominal_atomic_percent": {"N": 11.56, "O": 49.27, "Si": 19.98, "Sr": 11.75, "Zr": 7.44}, "how_its_cells_were_made": "The learned potential PET-MAD-S 1.6 cooled 6 melts of about 102 atoms (starting temperature 3800 to 4400 K) at 83 to 97 K/ps, with its pressure corrected to DFT's, to 45% of their starting temperature, and then to 300 K in a few ps. VASP, in r²SCAN+rVV10 without spin, then relaxed each glass's atoms and volume at 0 K. Springs kept the hot anions from pairing. So fast a quench leaves more disorder than a real glass has, and the composition may really crystallise or unmix.", "cell": "Number 4 of 6. One cell's values scatter about the glass's.", "atoms_in_the_cell": {"N": 12, "O": 52, "Si": 21, "Sr": 12, "Zr": 8}, "structure": {"method": "A learned potential's quench, last relaxed in r²SCAN+rVV10 by our DFT code.", "cubic_cell_side_angstrom": 11.424, "positions_angstrom": {"N": [[0.09, 0.65, 10.25], [3.27, 8.81, 10.07], [7.85, 8.12, 3.75], [1.68, 11.1, 7.98], [0.65, 2.67, 3.19], [4.57, 0.5, 2.55], [7.32, 5.89, 10.86], [0.48, 7.49, 1.11], [10.32, 0.55, 8.12], [3.0, 2.86, 1.58], [5.45, 6.39, 8.8], [6.73, 0.85, 4.36]], "O": [[9.25, 5.2, 5.75], [1.09, 0.78, 1.35], [3.11, 6.46, 0.09], [9.61, 10.11, 10.0], [7.77, 8.56, 11.09], [5.21, 7.4, 3.75], [9.79, 9.36, 2.15], [1.15, 2.33, 8.52], [6.86, 5.31, 4.59], [7.09, 1.12, 1.52], [5.78, 9.05, 8.16], [1.21, 3.11, 5.73], [4.92, 1.6, 9.73], [6.0, 7.32, 6.18], [7.91, 7.35, 8.45], [0.6, 3.29, 0.49], [10.41, 7.52, 10.12], [8.4, 10.05, 7.38], [3.46, 9.44, 1.7], [6.34, 7.29, 1.52], [0.8, 9.84, 0.01], [9.11, 4.48, 3.16], [2.94, 4.61, 9.07], [2.7, 0.19, 10.72], [11.42, 4.75, 8.08], [4.32, 5.4, 5.03], [4.66, 0.09, 7.71], [1.72, 5.65, 6.52], [9.39, 4.03, 10.91], [10.49, 7.22, 3.53], [3.66, 10.0, 5.67], [1.37, 6.81, 8.93], [10.48, 10.18, 5.89], [8.78, 0.9, 6.11], [8.97, 7.1, 1.36], [8.01, 3.06, 5.1], [1.47, 0.63, 4.99], [5.42, 2.76, 2.9], [3.62, 7.59, 7.49], [3.24, 2.29, 4.23], [1.6, 6.3, 3.32], [9.39, 1.24, 3.55], [7.7, 4.62, 8.86], [5.9, 9.69, 2.57], [6.61, 10.93, 9.64], [6.87, 3.12, 10.97], [3.71, 2.37, 7.28], [1.16, 8.86, 3.5], [6.38, 2.22, 7.49], [11.23, 7.38, 6.93], [5.18, 10.84, 0.2], [8.72, 1.12, 10.5]], "Si": [[9.21, 7.99, 2.8], [1.56, 2.16, 4.47], [5.03, 1.66, 8.09], [6.41, 8.19, 2.9], [8.36, 4.59, 4.55], [4.7, 10.45, 1.72], [5.22, 7.6, 7.64], [7.57, 7.17, 0.47], [8.27, 1.44, 4.64], [5.62, 6.32, 4.93], [1.32, 2.48, 1.67], [1.21, 0.0, 11.34], [6.15, 1.2, 2.84], [0.61, 7.52, 2.81], [7.06, 6.15, 9.16], [3.91, 2.07, 2.71], [9.57, 11.08, 6.82], [0.6, 0.81, 8.58], [7.88, 4.3, 10.53], [0.61, 6.19, 7.61], [9.91, 0.29, 9.81]], "Sr": [[9.6, 2.67, 1.56], [3.62, 5.35, 2.31], [11.39, 4.88, 4.42], [5.45, 3.17, 5.43], [11.2, 10.88, 3.62], [6.1, 10.33, 5.89], [2.63, 7.78, 5.22], [11.4, 5.38, 10.74], [0.41, 9.04, 8.6], [9.04, 7.69, 6.11], [9.14, 3.21, 7.49], [2.89, 2.71, 10.52]], "Zr": [[6.7, 1.09, 10.95], [4.25, 10.52, 9.73], [2.01, 3.8, 7.46], [2.86, 0.11, 6.45], [2.36, 8.36, 0.46], [10.36, 8.65, 0.19], [7.68, 9.32, 9.19], [3.39, 6.6, 9.46]]}}, "density": {"method": "The volume that VASP's r²SCAN+rVV10 gave after the learned potential's quench.", "known_error": "It was 4% from the measured density (root mean square) in 45 oxide glasses and dense films.", "g_per_cm3": 3.75}, "thermal_conductivity": {"method": "Calculated by the harmonic theory of Allen and Feldman, in r²SCAN+rVV10 without spin, by our plane-wave PAW DFT code. That relaxed the cell's atoms again at its volume, to 0.003 eV/Å, and found its force constants by perturbation theory, at 500 eV and Γ. They were interpolated to 4×4×4 wavevectors, with the long-ranged forces of the Born charges. A mode's diffusivity sums its couplings to the others by the heat flux, and we gave that sum's delta function a Gaussian's standard deviation of 1.2 meV, which is four spacings of the lower half of the modes. The modes have Bose–Einstein statistics, and the structure is frozen at every temperature. Anharmonicity, the long free paths of sound waves, any electrons' heat and a film's interfaces are left out.", "known_error": "It usually reads low, and it failed its check on films. For about 55 bulk oxide glasses at room temperature, it gave a median 0.8 of the measured value, and 0.65 to 1.1 for eight in ten. About a quarter of those were measured as diffusivities, which we multiplied by our own heat capacities. For 19 oxide and nitride films the median was 0.8 too, but that range was 0.5 to 1.6, and it predicted the changes between one laboratory's films no better than assuming none. In–Zn and In–Ga–Zn oxides read 0.45 to 0.75, and no oxide of Hf or Zr could be checked. Other temperatures are nearly unchecked, and the cold values can be much lower still, as Si₃N₄'s was at 100 K.", "cautions": ["Some of these results are doubtful; see the notes after them."], "at_300_k_w_per_m_k": 0.699, "along_x_y_and_z_at_300_k_w_per_m_k": [0.651, 0.712, 0.732], "by_temperature_w_per_m_k": {"100 K": 0.408, "150 K": 0.527, "200 K": 0.604, "250 K": 0.659, "300 K": 0.699, "400 K": 0.752, "500 K": 0.785, "600 K": 0.806}, "notes_on_the_results": {"cautions": ["In this cell, some interpolated modes away from Γ are imaginary, and are left out."]}}, "dielectric_response": {"method": "Perturbation theory in r²SCAN+rVV10 by our DFT code, on a shifted 2×2×2 mesh, with the ions' part from the harmonic modes at Γ. One soft mode can dominate that part in a cell.", "known_error": "These weren't themselves checked against measurements. In 356 oxide cells both constants were a median 2% above those of a method in VASP, whose static constant erred by about 25% against measured oxides. That one was 1.6 to 1.8 times too high for five of nine films with much La or Zr, and only 0.4 to 0.6 of the four highest measured constants, those of Nb₂O₅, SrTa₂O₆, LaLuO₃ and a bismuth borate.", "electronic_dielectric_constant": 3.19, "static_dielectric_constant": 17.2, "mean_born_charges_e": {"N": -2.3, "O": -1.99, "Si": 3.09, "Sr": 2.52, "Zr": 4.47}}, "run_times": ["r²SCAN+rVV10 relaxation, perturbation theory with a field and Allen–Feldman sums in our DFT code (105 atoms): 598 s on 16 vCPUs (AMD EPYC)."]}